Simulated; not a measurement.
{"material": "amorphous Al₇₇Ge₁₃B₁₀ oxide", "family": "silicate glasses and oxynitrides", "design": {"base": "Al", "second": "B", "second_percent": 10, "third": "Ge", "third_percent": 13, "fourth": null, "fourth_percent": 0, "nitrogen": 0}, "nominal_atomic_percent": {"Al": 30.02, "B": 3.9, "Ge": 5.07, "O": 61.01}, "method": "The learned potential PET-MAD-S 1.6 cooled 6 melts of about 100 atoms (starting temperature 3100 to 3500 K) at 84 to 98 K/ps, with its pressure corrected to DFT's, to 45% of their starting temperature, and then to 300 K in a few ps. r²SCAN+rVV10 then relaxed each glass's atoms and volume at 0 K. Springs kept the hot anions from pairing. So fast a quench leaves more disorder than a real glass has, and the composition may really crystallise or unmix. VASP then calculated the cells in r²SCAN+rVV10 at one k-point, without spin. A cell counts as relaxed if no force is over 0.15 eV/Å. A learned potential proposes how the ions follow a strain or a field, and directions in which it slides are pinned. That can leave one cell's modulus a fifth too high. The moduli are Voigt's averages, an upper bound. Neighbours are counted within 1.32 times the cation's usual distance to its three nearest anions, and their means are over the cations. The mean bond length averages each kind of bond's median. The formation energy is from the elements' crystals and molecules, whose runs had their own cutoff and k-meshes, with no correction. The electrons' responses are plain r²SCAN's. The spectrum is of independent electrons on a finer mesh, with the empty bands raised by HSE06's shift. Tauc's line is fitted where α is 30,000 to 200,000 per cm, and no gap is given where it ends well below the cells' lowest transitions. The index is at 633 nm, from ε∞ in a finite field, with that spectrum's dispersion.", "check_against_measurements": {"summary": "Against measurements on dense films and bulk glasses of oxides and oxynitrides, this method's mean error, and its root-mean-square error in a change, were: density 1% low and 5% (45 cases); Young's modulus 18% low and 21% (29 cases); index 1% high and 3% (34 cases); dielectric constant κ 3% low and 37% (76 cases); Tauc gap 13% low and 23% (31 cases, and 1 with no value). Over amorphous materials of all sorts, they were 1% high and 2% for 50 bond lengths, and 1% high and 13% for 53 coordination numbers. No formation energy or thermal conductivity was compared.", "properties": {"density": {"bar": "met", "least_change_taken_as_resolved": "12%"}, "Young's modulus": {"bar": "missed, with an error in a change of 21% (23% among films), against a bar of 11% and 64% for predicting no change", "least_change_taken_as_resolved": "26%"}, "refractive index": {"bar": "missed, with an error in a change of 4.1% among films, against a bar of 3.5% and 19% for predicting no change", "least_change_taken_as_resolved": "7%"}, "dielectric constant κ": {"bar": "missed, with an error in a change of 37% (45% among films), against a bar of 15% and 90% for predicting no change", "least_change_taken_as_resolved": "57%"}, "Tauc gap": {"bar": "missed, with an error in a change of 23%, against a bar of 9% and 39% for predicting no change", "least_change_taken_as_resolved": "26%"}, "mean bond length": {"bar": "missed, with an error in a change of 2.7% among films, against a bar of 2% and 22% for predicting no change", "least_change_taken_as_resolved": "4%"}, "mean coordination number": {"bar": "missed, with an error in a change of 13% (15% among films), against a bar of 10% and 69% for predicting no change", "least_change_taken_as_resolved": "17%"}}}, "density_g_per_cm3": {"mean": 3.41, "standard_error": 0.042, "cells": 6}, "youngs_modulus_gpa": {"mean": 145.084, "standard_error": 5.741, "cells": 6}, "refractive_index": {"mean": 1.705, "standard_error": 0.003, "cells": 4}, "static_dielectric_constant": {"mean": 9.275, "standard_error": 0.3, "cells": 4}, "tauc_gap_ev": {"mean": 4.964, "standard_error": 0.173, "cells": 4}, "mean_coordination": {"mean": 4.556, "standard_error": 0.035, "cells": 6}, "mean_bond_length_angstrom": {"mean": 1.785, "standard_error": 0.003, "cells": 6}, "formation_energy_ev_per_atom": {"mean": -2.938, "standard_error": 0.004, "cells": 6}, "reuss_lower_bound_on_youngs_modulus_gpa": 127.337, "neighbours": {"Al": {"O": {"number": 4.7, "median_distance_angstrom": 1.817}}, "B": {"O": {"number": 3.292, "median_distance_angstrom": 1.4}}, "Ge": {"O": {"number": 4.7, "median_distance_angstrom": 1.808}}, "O": {"Al": {"number": 2.311, "median_distance_angstrom": 1.817}, "B": {"number": 0.216, "median_distance_angstrom": 1.4}, "Ge": {"number": 0.385, "median_distance_angstrom": 1.808}}}, "spectrum": {"note": "Near and below the gap it includes the defect states that so fast a quench leaves.", "photon_energy_ev": [4.0, 4.5, 5.0, 5.5, 6.0, 6.5, 7.0, 7.5, 8.0], "epsilon_2": [0.0, 0.0, 0.009, 0.028, 0.12, 0.281, 0.481, 0.647, 0.797]}, "notes_on_the_results": {"remarks": ["HSE06's highest filled and lowest empty levels at Γ, which may be a defect's, lie 4.58, 5.24, 4.89, 5.45 eV apart in the cells. It puts the six levels on each side of the gap 1.28 eV further apart, on average, than r²SCAN does.", "Tauc's line is fitted to the cells' mean r²SCAN spectrum of independent electrons, raised by that much, where α is 30,000 to 200,000 cm⁻¹. α first reaches 10,000 cm⁻¹ at 5.75 eV and 100,000 cm⁻¹ at 7.25 eV.", "The cells' own indices are 1.707, 1.696, 1.703, 1.712, and those cells' mean density is 3.473 g/cm³."]}, "run_times": ["melt and quench on the learned potential PET-MAD-S 1.6 (with VASP's single points, to correct its pressure), 6 runs (100 atoms): 6,679 to 8,645 s each on 4 vCPUs (AMD EPYC).", "r²SCAN+rVV10 relaxation in VASP, 6 runs (100 atoms): 539 to 901 s each on 16 vCPUs (AMD EPYC).", "r²SCAN response to a field in VASP, 4 runs (100 atoms): 999 to 1,650 s each on 16 vCPUs (AMD EPYC, Intel Xeon).", "r²SCAN+rVV10 force constants in VASP, 4 runs (100 atoms): 632 to 1,052 s each on 16 vCPUs (AMD EPYC, Intel Xeon).", "r²SCAN+rVV10 elastic constants in VASP, 6 runs (100 atoms): 1,054 to 1,746 s each on 16 vCPUs (AMD EPYC, Intel Xeon).", "HSE06 levels in VASP, 4 runs (100 atoms): 92 to 203 s each on 16 vCPUs (AMD EPYC, Intel Xeon).", "r²SCAN optical spectrum in VASP, 4 runs (100 atoms): 380 to 734 s each on 16 vCPUs (AMD EPYC, Intel Xeon)."]}